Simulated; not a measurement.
{"formula": "La2YRhO6", "space_group": "P2_1/c", "property": "doping limits", "method": {"name": "r²SCAN supercells of the charged native defects, at one k-point, corrected for their size, and set against HSE06's band edges", "program": "VASP 6.6.1, with our DFT code for the band edges and the permittivity, and pydefect 0.10.1 for the correction", "known_error": "Where two crystals' limits differed by 0.75 eV or more, the one with the lower value had reached the higher measured carrier density in 26 of 26 p-type pairs, mostly against three oxides, and 36 of 47 n-type ones, and in wide gaps the limits can be too hopeful by 0.7 eV or more."}, "notes": ["A limit is the Fermi level at which the first of these native defects costs nothing, and says nothing of whether a dopant dissolves or is shallow.", "The remaining notes are on the crystal's structure and ground state.", "In our tests on compounds of Rh, Ir, Pd, Pt or Au with oxygen or a halogen, the gap in r²SCAN was typically 30 to 50% narrower than HSE06's, which may itself be too wide."], "caution": "Some of these results are doubtful; see the notes after them.", "structure": {"cell": {"a": 5.712, "b": 5.904, "c": 9.88, "beta": 124.25}, "sites": [["La", "4e", 0.2673, 0.0536, 0.7509], ["Y", "2a", 0, 0, 0], ["Rh", "2d", 0.5, 0, 0.5], ["O", "4e", 0.1536, 0.0382, 0.2612], ["O", "4e", 0.2649, 0.6949, 0.0554], ["O", "4e", 0.3678, 0.2098, 0.0563]], "relaxed_in": "r²SCAN", "starting_structure": "a calculated one from the Alexandria database"}, "values": {"host_band_gap_eV": 3.63, "p_type_limit_above_valence_band_eV": -0.76, "n_type_limit_below_conduction_band_eV": 1.96, "growth_for_these_limits": "the best for each doping", "are_only_lower_bounds": true}, "ground_state": {"method": "r²SCAN", "program": "our DFT code", "energy_above_hull_meV_per_atom": 32, "magnetic_order": "none"}, "notes_on_the_results": {"notes": ["The limits are from vacancies of La, Y, Rh and O; interstitial La, Y, Rh and O; the antisites O on La, O on Y, O on Rh, La on O, Y on O and Rh on O. Net charges are in brackets, with any spin. With its electrons paired, each is taken at its usual charges, or, if it has none, at growing charges of both signs, up to one that is too great for it, and beyond 4 only as far as its ions' full charges lead. Unpaired electrons are tried where one of those states has a level for them. A listed state needn't be the defect's stable one anywhere in the gap, and at a high charge may include carriers that the host traps beside it. The supercell has 80 atoms, and its images lie 11.4 Å apart. There, at one mean-value k-point, away from Γ, VASP relaxed 123 defect structures with PBEsol, and then, with r²SCAN, each defect's best at each charge that it held. A relaxation stops, often at its first step in the second functional, once it is predicted to gain under 4 meV more in the first or 8 meV in the second, and that gain is counted. One that runs out of steps may have up to 50 meV left. The size correction (after Kumagai and Oba) uses a static permittivity of 21 to 23 by axis.", "Aligned by the mean electrostatic potential, HSE06's valence-band top lies 0.99 eV below r²SCAN's, and its conduction-band bottom 0.57 eV above r²SCAN's, whose gap is 2.07 eV with the supercell's settings. In compounds of Rh, HSE06's gap may err either way, and the limits with it, which we haven't checked. The chemical potentials are bounded by the crystal's competing phases, calculated in our DFT code with r²SCAN at 0 K, and by O₂ at 1000 K and 1 bar, with free energies from CODATA and the NIST-JANAF tables. Any lower form of its own formula is ignored. These energies put the crystal 32 meV per atom above its competing phases of other formulas, so it is taken as level with them, which narrows the chemical potentials' range or fixes them.", "p-type limit: −0.76 eV, counted from the valence-band top into the gap, and so inside the band. Only with the Fermi level there would the O vacancy (2+) cost nothing. This is with chemical potentials, counted from the elements at 0 K, of −7.56 eV for La, −8.03 eV for Y, −1.09 eV for Rh and −1.10 eV for O, in equilibrium with O₂ gas at 1000 K and 1 bar, solid La₂O₃ from the Materials Project, solid Y₂O₃ from the Materials Project and solid LaRhO₃ from the Materials Project.", "In that growth, with the Fermi level at the valence-band top, the formation energies, in the order in which the donors would pin it, are 1.52 eV for the O vacancy (2+), 2.77 eV for interstitial Rh (3+, spin 1), 5.99 eV for La on O (5+), 4.04 eV for Rh on O (3+), 4.44 eV for interstitial Y (3+), 6.32 eV for La on O (4+, spin 1/2), 3.40 eV for interstitial Rh (2+, spin 1/2), 5.24 eV for interstitial La (3+), 2.20 eV for the O vacancy (+, spin 1/2), 6.79 eV for La on O (3+), 7.89 eV for Y on O (3+), 5.46 eV for Rh on O (2+, spin 1/2), 5.91 eV for interstitial Y (2+, spin 1/2), 7.29 eV for interstitial La (2+, spin 1/2), 7.98 eV for La on O (2+, spin 1/2), 8.27 eV for Y on O (2+, spin 1/2), 4.59 eV for interstitial Rh (+), 5.85 eV for Rh on O (+), 9.62 eV for Y on O (+) and 10.07 eV for La on O (+). For a lower form of La on O (+) there is only a rough estimate from PBEsol, by which it would pin the Fermi level later. Around the O vacancy (2+), its nearest Rh (at first 2.07 Å away) moves about 0.1 Å outwards, its nearest Y (at first 2.22 Å away) moves about 0.15 Å outwards, and its 2 nearest La (at first 2.40 to 2.51 Å away) move about 0.2 Å outwards.", "n-type limit: 1.96 eV, counted from the conduction-band bottom into the gap. With the Fermi level there, the Y vacancy (3−) costs nothing. This is with chemical potentials, counted from the elements at 0 K, of −6.47 eV for La, −6.94 eV for Y, 0.00 eV for Rh and −1.83 eV for O, in equilibrium with elemental Rh, solid La₂O₃ from the Materials Project, solid Y₂O₃ from the Materials Project and solid LaRhO₃ from the Materials Project.", "In that growth, with the Fermi level at the conduction-band bottom, the formation energies, in the order in which the acceptors would pin it, are −5.89 eV for the Y vacancy (3−), −4.69 eV for the La vacancy (3−), −6.75 eV for O on Y (5−), −3.78 eV for the Rh vacancy (3−), −2.33 eV for the La vacancy (2−, spin 1/2), −5.52 eV for O on La (5−), −3.10 eV for O on Y (3−), −4.44 eV for O on Rh (5−), −3.46 eV for O on La (4−, spin 1/2), −2.47 eV for O on La (3−), −1.60 eV for interstitial O (2−), −1.16 eV for O on Rh (3−), −0.18 eV for O on La (2−, spin 1/2), 2.88 eV for Rh on O (3−, spin 1), 4.78 eV for Y on O (3−), 3.64 eV for Rh on O (2−, spin 1/2), 6.17 eV for La on O (3−), 5.97 eV for Y on O (2−, spin 1/2), 6.91 eV for La on O (2−, spin 1/2), 4.28 eV for Rh on O (−), 6.70 eV for Y on O (−) and 7.53 eV for La on O (−). For a lower form of O on Rh (5−), a lower form of La on O (−), a lower form of La on O (3−) and a lower form of Y on O (−) there is only a rough estimate from PBEsol, by which each would pin the Fermi level later. Around the Y vacancy (3−), its 6 nearest O (at first 2.22 Å away) move about 0.05 Å outwards.", "O on La (+), O on Y (+), O on Rh (+), Y on O (5+), Y on O (4+), Rh on O (5+), Rh on O (4+), interstitial O (−), O on La (−), O on Y (−) and O on Rh (−) are left out, since each doesn't hold that charge here, and takes electrons from the valence band or from distant atoms. Whether a defect holds a charge was tested only in PBEsol or r²SCAN, so a state that is left out might be held with the Fermi level between r²SCAN's band edge and HSE06's. The p-type limit lies beyond r²SCAN's own band edge, so such a state could pin the Fermi level sooner. Rh on La and Rh on Y weren't calculated, being neutral at the ions' usual charges. But such an added ion may take another charge, so a limit may be too hopeful. One of the runs for Y on O (3−) gave no usable energy, so a cheaper form may have been missed. Far inside a band, a charge state that wasn't calculated can form first. So may one that the defect doesn't hold at the band's edge. Such a limit can therefore be too hopeful, by up to about 1 eV.", "A self-trapped hole in the perfect crystal, which isn't counted here, costs nothing with the Fermi level 0.46 eV above the valence-band top, so by this method it pins the Fermi level there first."]}, "run_times": {"this_property": ["Our DFT code, r²SCAN single point (20 atoms, 36 k-points): 19 s on 4 vCPUs (Intel Xeon).", "Our DFT code, HSE06 single point with band energies (20 atoms, 36 k-points, bands at 6 k-points): 3.5 min on 16 vCPUs (Intel Xeon).", "Our DFT code, r²SCAN single point with band energies (20 atoms, 80 k-points, bands at 4 k-points): 24 s on 4 vCPUs (Intel Xeon).", "Our DFT code, r²SCAN DFPT Γ-point phonons, permittivity and Born charges with their ground state (20 atoms, 60 k-points, further k-points of its own for the field's response): 96 s on 16 vCPUs (Intel Xeon).", "pydefect, finite-size charge corrections, 166 runs: 1 to 5 s each on 4 vCPUs, summing to 6.0 min.", "Its runs, timed or not, include those on the perfect crystal, and any on an element, but not those behind its hull of competing phases."]}}